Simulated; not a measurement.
{"property": "formation energy and charge levels of a defect in a 2D semiconductor or insulator", "host": "monolayer ZrNCl (β)", "formula": "ZrNCl", "defect": "W on a site of Zr", "symbol": "W_Zr", "series": ["Atoms on a site of Zr, in monolayer ZrNCl, with what is put in changing", "Monolayers with W on the site of a cation, with the host changing"], "method": "Plane-wave PAW DFT in our DFT code, on a free-standing monolayer that repeats only in its plane, with no symmetry and no vibrations. r²SCAN+rVV10 made 62 rough relaxations in a cell of 72 sites at one k-point, from different sites, remade bonds, random moves and net spins, and from the lowest neutral shapes among 120 relaxations in a learned potential. The search had no starts from the learned potential PET-MAD. In 3,051 other cases its starts gave a neutral form over 0.1 eV (4% of a typical gap) below the other first starts' in 1.0%, and such a form of another defect in 2.4%. That test covered only neutral states. r²SCAN+rVV10 relaxed the lowest few at each charge in the main cell of 162 sites at Γ, and HSE06, which has no dispersion here, relaxed the lowest few of those, and each charge's shape at the next. r²SCAN+rVV10 also tried HSE06's lowest. rev-vdW-DF2 relaxed only r²SCAN+rVV10's lowest, or failing that HSE06's. Each of these three functionals has its own lattice, which is held. Forces were brought under 0.025 eV/Å. The charges from −2 to +2 were tried. The screened hybrid is a single point on HSE06's structure. It is r²SCAN with a share of exact exchange that follows the sheet's calculated screening, from 16% at short range to 100% at long range. Spin–orbit coupling is only in the values that name it, which are single points with any moment along the normal. Each listed charge's lowest state in the main cell was tested by our DFT code's search for lower electronic states. A charged cell is corrected to a lone defect by our own form of the dielectric-slab correction (after Komsa and others, Phys. Rev. X 4, 031044), with r²SCAN+rVV10's static polarisabilities and the far atoms' potentials.", "lab_check_and_known_error": "This kind missed its lab check for levels, sites and ionisation energies, and passed it for the type of doping. The levels were measured by tunnelling in Mo and W dichalcogenides on substrates, while these sheets are free, and are themselves uncertain by 0.1 to 0.35 eV. With spin–orbit shifts added, HSE06's one-electron levels missed 21 measured depths by 0.30 eV on average (14% of the gap, against a mark of 10%), mostly by being shallower, and ordered 87% of clearly different pairs rightly. Its charge transition levels missed 12 by 0.29 eV (15%), the screened hybrid's by 0.27 (14%), and both ordered only 55% rightly. HSE06 had the measured type of doping in 24 of 26 cases, and the site, shape or spin in 10 of 14, some of them measured on thicker crystals, and two hosts' ionisation energies missed by 3% on average. Before doubtful measurements were set aside those were 25 of 29, 10 of 15 and, for three hosts, 6%. No formation energy was checked against a measurement. In r²SCAN+rVV10, and mostly in Mo and W dichalcogenides, a cell about twice as large moved formation energies and levels by 0.02 eV on average (under 1% of the mean energy or gap), though a shallow carrier's can move by 0.2. In that functional VASP repeated 49 formation energies to 0.02 eV on average (0.7% of their mean size), and 99 levels to under 0.01 eV (0.3% of the gap). In 59 cases from across this kind, a search with three times the starts found an HSE06 state that was over 0.1 eV lower (4% of a typical gap) at 10 of 195 charges, by up to 0.85 eV, though at none in a Mo or W dichalcogenide.", "definitions": "A defect counts as named while its guests stay near their sites and no other atom leaves its own by most of a bond. Other defects of the same atoms, such as swaps, weren't searched in full. Charge transition levels are thermodynamic, between the lowest shapes and spins found at each charge, and include the weakly screened energy of charging a sheet in vacuum. Of the band gaps, only the screened hybrid's and G₀W₀'s have that energy too, so a level just beyond another method's edge (a negative depth) can be inside a free sheet's gap. The screened hybrid's depths can be a few tenths of an eV too large, as its gap is mostly wider than G₀W₀'s and lacks spin–orbit coupling. A substrate or a dielectric would narrow the gap, and make donors and acceptors shallower. A carrier spreads over the cell if its mean weight on the outer half of the atoms is over 60% of that on all. A charge that is only such a carrier isn't counted, and a method that doesn't hold a charge has no value for its levels. A defect that is positive at mid-gap acts as a donor, and one that is negative as an acceptor, while a neutral one may still be a deep trap. There two charges are given where a level lies within 0.1 eV, and a neutral defect's spread carrier counts as given up. The screening length is 2π times the in-plane polarisability. One-electron levels are Kohn–Sham eigenvalues above that method's valence band, aligned by the far atoms with no charge correction. They're among the ten bands on either side of the last filled one, less those that spread over the cell. Without spin or spin–orbit coupling each holds two electrons. HSE06's solid reservoirs have r²SCAN+rVV10's cells, which are scaled to its own minimum unless they hold layers, chains or molecules. In a limit that is rich in one of the host's elements, the monolayer sets the other's, and no further compound is considered. A method in which the monolayer is unstable against its elements has no such limits. Heights count from the bent sheet, and nearest atoms are in Å from the defect's middle, with z along the normal. Moments are Hirshfeld's. A small v is a vacancy.", "notes": ["At the charge -1, HSE06 didn't hold a further electron at the defect.", "At the charge -2, HSE06 didn't hold a further electron at the defect."], "host_values": {"lattice_constants_Å": {"HSE06": [3.604], "r²SCAN+rVV10": [3.604], "rev-vdW-DF2": [3.609]}, "bonds_in_HSE06_Å": {"Zr–N": [2.13, 2.15], "Zr–Cl": [2.75]}, "band_gap_eV": {"HSE06": 2.89, "screened hybrid": 3.88, "r²SCAN+rVV10": 2.19, "rev-vdW-DF2": 1.91, "r²SCAN+rVV10 with spin–orbit coupling": 2.19, "G₀W₀ from r²SCAN, on HSE06's structure": 3.54}, "valence_band_from_the_vacuum_eV": {"HSE06": -7.43, "screened hybrid": -7.97, "r²SCAN+rVV10": -6.95, "rev-vdW-DF2": -6.88, "r²SCAN+rVV10 with spin–orbit coupling": -6.95}, "static_screening_length_in_r²SCAN+rVV10_Å": 63.2, "carriers_trapped_by_the_perfect_sheet": {"about": "In the same cells and methods, the sheet with no defect was searched for a pair of holes or of electrons that traps itself, from joined atoms and broken bonds, and in HSE06 for a single carrier, from a few distortions. A positive depth means that they are lower trapped than in the band, and a negative one that the state is metastable. No barrier to trapping was calculated, and none of this was checked against a measurement.", "states": [{"carriers": "two holes", "structure_in_HSE06": "Of the host's atoms, these have drawn together: N–N from 2.69 to 1.55 Å.", "transition": "(+2/0)", "above_the_valence_band_eV": {"HSE06": -0.13, "screened hybrid": 0.3, "r²SCAN+rVV10": -0.67}}]}, "formation_energy_eV_per_formula_unit": {"HSE06": -5.98, "r²SCAN+rVV10": -6.49, "rev-vdW-DF2": -5.94}}, "formation_energy_when_neutral_eV": {"from bcc W and hcp Zr": {"HSE06": 5.47, "r²SCAN+rVV10": 5.46, "rev-vdW-DF2": 5.05}}, "charge_with_the_Fermi_level_at_mid_gap": {"HSE06": "+2 or +1", "screened hybrid": "+2 or +1", "r²SCAN+rVV10": "+2 or +1", "rev-vdW-DF2": "+2 or +1"}, "charges_stable_within_the_gap": {"HSE06": [2, 1, 0], "screened hybrid": [2, 1, 0]}, "charge_transition_levels": [{"transition": "(+2/+1)", "from_the_vacuum_eV": {"HSE06": -5.92, "screened hybrid": -5.98, "r²SCAN+rVV10": -5.85, "rev-vdW-DF2": -5.95, "r²SCAN+rVV10 with spin–orbit coupling": -5.86}, "above_the_valence_band_eV": {"HSE06": 1.51, "screened hybrid": 1.99, "r²SCAN+rVV10": 1.1, "rev-vdW-DF2": 0.93, "r²SCAN+rVV10 with spin–orbit coupling": 1.09}, "below_the_conduction_band_eV": {"HSE06": 1.38, "screened hybrid": 1.89, "r²SCAN+rVV10": 1.09, "rev-vdW-DF2": 0.98, "r²SCAN+rVV10 with spin–orbit coupling": 1.1}}, {"transition": "(+1/0)", "from_the_vacuum_eV": {"HSE06": -5.28, "screened hybrid": -5.37, "r²SCAN+rVV10": -5.28, "rev-vdW-DF2": -5.4, "r²SCAN+rVV10 with spin–orbit coupling": -5.28}, "above_the_valence_band_eV": {"HSE06": 2.15, "screened hybrid": 2.6, "r²SCAN+rVV10": 1.67, "rev-vdW-DF2": 1.47, "r²SCAN+rVV10 with spin–orbit coupling": 1.67}, "below_the_conduction_band_eV": {"HSE06": 0.74, "screened hybrid": 1.28, "r²SCAN+rVV10": 0.52, "rev-vdW-DF2": 0.44, "r²SCAN+rVV10 with spin–orbit coupling": 0.52}}], "agreement_of_the_methods": "HSE06, r²SCAN+rVV10 and rev-vdW-DF2 agree on the sign of the formation energy from the elements, and span 0.42 eV, or 8% of the largest. HSE06, screened hybrid, r²SCAN+rVV10 and rev-vdW-DF2 agree on its charge at mid-gap, though a level lies close to there. From the vacuum, the 4 functionals' (+2/+1) levels span 0.13 eV, or 4% of HSE06's gap. From the vacuum, the 4 functionals' (+1/0) levels span 0.12 eV, or 4% of HSE06's gap.", "states": [{"charge": 2, "method": "HSE06", "net_spin_μB": 0, "structure": "One W lies 0.26 Å inwards from a site of Zr, with 4 N at 1.91 (×3) and 1.94 Å, 3 Cl at 2.84 Å and 9 Zr at 3.21 (×3) and 3.61 (×6) Å.", "Bader_charges_e": ["W +2.61"], "one_electron_levels_in_the_gap_eV": {"HSE06": ["2.74 (×2): empty, 47% on Zr, 33% on N, 12% on W, 8% on Cl"], "r²SCAN+rVV10 with spin–orbit coupling": ["1.97 (×2): empty", "2.00 (×2): empty"]}, "charge_correction_eV": 3.4, "nearest_atoms": ["W 0.00 0.00 1.00", "N 1.64 0.95 0.81", "N 0.00 -1.90 0.81", "N -1.64 0.95 0.81", "N 0.00 0.00 -0.93", "Cl -1.73 -1.00 3.02", "Cl 0.00 2.00 3.02", "Cl 1.74 -1.00 3.02", "Zr 1.84 1.06 -1.41", "Zr 0.00 -2.12 -1.41", "Zr -1.83 1.06 -1.41", "Zr -1.78 3.13 1.29", "Zr 1.83 -3.10 1.29", "Zr 3.60 -0.03 1.29", "Zr 1.77 3.13 1.29", "Zr -1.83 -3.10 1.29", "Zr -3.60 -0.03 1.29", "N 1.76 -3.10 -0.85", "N 3.56 0.02 -0.85", "N 1.80 3.08 -0.85", "N -1.76 -3.10 -0.85", "N -3.56 0.02 -0.85", "N -1.80 3.08 -0.85", "N 0.00 4.16 0.83", "N -3.60 -2.08 0.83", "N 3.60 -2.08 0.83"]}, {"charge": 1, "method": "HSE06", "net_spin_μB": 1, "structure": "One W lies 0.17 Å inwards from a site of Zr, with 4 N at 1.92, 1.99 (×2) and 2.01 Å, 3 Cl at 2.67 and 2.87 (×2) Å and 9 Zr at 3.22, 3.25 (×2) and 3.59 (×6) Å.", "largest_moments_μB": ["W 0.69"], "Bader_charges_e": ["W +2.37"], "one_electron_levels_in_the_gap_eV": {"HSE06": ["1.70: up, filled, 50% on W, 28% on N, 13% on Zr, 10% on Cl"], "r²SCAN+rVV10 with spin–orbit coupling": ["1.75: filled", "2.04: empty"]}, "charge_correction_eV": 0.86, "nearest_atoms": ["W 0.00 0.00 1.10", "N 0.00 -1.91 0.87", "N 1.71 0.98 0.80", "N -1.71 0.98 0.80", "N 0.00 0.03 -0.91", "Cl 0.00 1.90 2.98", "Cl -1.82 -1.03 3.07", "Cl 1.82 -1.03 3.07", "Zr 0.00 -2.07 -1.36", "Zr 1.82 1.05 -1.38", "Zr -1.83 1.05 -1.38", "Zr -1.79 3.11 1.27", "Zr 1.79 3.11 1.27", "Zr 1.82 -3.09 1.31", "Zr -1.83 -3.09 1.31", "Zr -3.59 -0.01 1.28", "Zr 3.59 -0.01 1.28", "N 1.76 -3.09 -0.83", "N -1.76 -3.08 -0.83", "N 1.80 3.10 -0.87", "N -1.81 3.10 -0.87", "N 3.59 0.01 -0.87", "N -3.60 0.01 -0.87", "N 0.00 4.14 0.84", "N 3.61 -2.08 0.84", "N -3.61 -2.08 0.83"]}, {"charge": 0, "method": "HSE06", "net_spin_μB": 2, "structure": "One W lies on a site of Zr, with 4 N at 2.08 (×3) and 2.11 Å, 3 Cl at 2.66 Å and 9 Zr at 3.30 (×3) and 3.58 (×6) Å.", "largest_moments_μB": ["W 1.35", "N 0.05", "N 0.05", "N 0.05"], "Bader_charges_e": ["W +2.12"], "one_electron_levels_in_the_gap_eV": {"HSE06": ["1.75 (×2): up, filled, 50% on W, 29% on N, 14% on Zr, 7% on Cl"], "r²SCAN+rVV10 with spin–orbit coupling": ["1.76 (×2): filled"]}, "nearest_atoms": ["W 0.00 0.00 1.25", "N 1.76 1.02 0.83", "N 0.00 -2.03 0.83", "N -1.76 1.02 0.83", "N 0.00 0.00 -0.86", "Cl 0.00 1.98 3.03", "Cl 1.71 -0.99 3.03", "Cl -1.71 -0.99 3.03", "Zr 1.80 1.04 -1.31", "Zr 0.00 -2.08 -1.31", "Zr -1.80 1.04 -1.31", "Zr -1.79 3.10 1.28", "Zr 1.79 -3.10 1.28", "Zr 3.58 0.00 1.28", "Zr 1.79 3.10 1.28", "Zr -1.79 -3.10 1.28", "Zr -3.58 0.00 1.28", "N -1.80 3.12 -0.86", "N 1.80 -3.12 -0.86", "N 3.60 0.00 -0.86", "N 1.80 3.12 -0.86", "N -1.80 -3.12 -0.86", "N -3.60 0.00 -0.86", "N 0.00 4.16 0.85", "N -3.60 -2.08 0.85", "N 3.60 -2.08 0.85"]}], "run_times": ["r²SCAN+rVV10 single point in our DFT code (72 atoms): 18 s on 4 vCPUs (AMD EPYC).", "r²SCAN+rVV10 rough relaxations of the search, up to eight in turn, in our DFT code, 17 runs (72 atoms): 66 to 1,436 s each on 4 vCPUs (AMD EPYC 9755).", "relaxations with a learned potential, and not DFT (72 atoms): 3 s on one shared H100.", "r²SCAN+rVV10 single point in our DFT code, 5 runs (162 atoms): 46 to 245 s each on 16 vCPUs (AMD EPYC, AMD EPYC 9755, Intel Xeon 6975P-C).", "r²SCAN+rVV10 relaxation in our DFT code, 7 runs (162 atoms): 159 to 459 s each on 16 vCPUs (AMD EPYC 9755, Intel Xeon 6975P-C, Intel Xeon Platinum 8488C).", "HSE06 single point in our DFT code (162 atoms): 19 s on one H200.", "HSE06 relaxation in our DFT code, 11 runs (162 atoms): 21 to 46 s each on one H100.", "HSE06 search for a lower electronic state in our DFT code, 3 runs (162 atoms): 42 to 65 s each on one H100.", "r²SCAN+rVV10 search for a lower electronic state in our DFT code, 3 runs (162 atoms): 375 to 513 s each on 16 vCPUs (AMD EPYC 9755, Intel Xeon 6975P-C).", "screened hybrid single point in our DFT code (162 atoms): 34 s on one H200.", "screened hybrid single point with a search for a lower electronic state in our DFT code, 3 runs (162 atoms): 54 to 153 s each on one H100.", "rev-vdW-DF2 single point in our DFT code (162 atoms): 36 s on 16 vCPUs (AMD EPYC).", "rev-vdW-DF2 relaxation with a search for a lower electronic state in our DFT code, 3 runs (162 atoms): 182 to 788 s each on 16 vCPUs (AMD EPYC 9755, Intel Xeon Platinum 8259CL).", "r²SCAN+rVV10 spin–orbit single point in our DFT code (162 atoms): 17 s on one H200.", "r²SCAN+rVV10 spin–orbit single point with a search for a lower electronic state in our DFT code, 3 runs (162 atoms): 24 to 49 s each on one H100."]}